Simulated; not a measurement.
{"formula": "YRh2Sn", "space_group": "Fm-3m", "property": "relaxed structure and formation energy", "method": {"name": "r²SCAN", "program": "dft", "known_error": "On alloys and other crystals with few anions or none in our tests, it missed measured formation enthalpies by 0.05 eV per atom and volumes by 1.5% on average. Its competing phases and elements may have used any of our builds. Put on one zero, their energies agreed within 0.13 meV per atom in nine of ten, but about one magnetic run in fifty ended in another state."}, "notes": ["A learned potential took the relaxation's first steps, and DFT finished it. No distortion of lower symmetry was looked for, except any that an order of spins or orbitals brings, so the crystal may be unstable against one.", "The values with spin–orbit coupling rest on a further run, with no atom moved and the spins started along c. All the others leave it out.", "The hull is built from a list of measured and predicted phases of these elements, in the same method. Most of those were relaxed by a learned potential and then loosely by DFT, which in a few left the potential's cell as it was.", "In our tests the cohesive energies of 22 transition metals missed by 0.4 eV per atom on average, and a compound carries its elements' errors in proportion.", "The states at the Fermi level are averaged over about 0.1 eV.", "The formation energy is relative to hcp Y (ferromagnetic in r²SCAN, unlike the real metal; the moments lower that metal by about 40 meV per Y atom), fcc Rh and grey Sn.", "The relaxed crystal is itself among the listed phases, one from the Materials Project.", "r²SCAN puts grey tin, the reference for Sn, about 0.1 eV per atom too far below white tin, the metal (against the real difference in Mehl et al., arXiv:2010.07168). So a metal's formation energy can be about 0.1 eV too high for each Sn atom, as our fit to measured intermetallics also finds, with a wide scatter. That changes its energy above the hull only where elemental Sn is a competing phase.", "The magnetic orders were compared without spin–orbit coupling, which is strong on Rh, and can change which is lowest."], "caution": "Some of these results are doubtful; see the notes after them.", "structure": {"cell": {"a": 6.613}, "sites": [["Y", "4a", 0, 0, 0], ["Rh", "8c", 0.25, 0.25, 0.25], ["Sn", "4b", 0.5, 0.5, 0.5]], "relaxed_in": "r²SCAN", "before_relaxation": {"source": "a calculated one from the Materials Project", "space_group": "Fm-3m", "cell": {"a": 6.613}, "sites": [["Y", "4a", 0, 0, 0], ["Rh", "8c", 0.25, 0.25, 0.25], ["Sn", "4b", 0.5, 0.5, 0.5]]}}, "values": {"formation_energy_eV_per_atom": -0.81, "energy_above_hull_meV_per_atom": 4, "cohesive_energy_eV_per_atom": 5.38, "band_gap_eV": 0.0, "states_at_fermi_level_per_eV_per_atom": 0.49, "unenhanced_sommerfeld_coefficient_mJ_per_K2_per_mol_of_atoms": 1.17, "density_g_per_cm3": 9.5, "volume_Å3_per_atom": 18.07, "magnetic_order": "ferromagnetic", "kind_of_order_is_decided_in_this_method": true, "net_moment_μB_per_formula_unit": 0.77, "formation_energy_with_spin_orbit_eV_per_atom": -0.806, "band_gap_with_spin_orbit_eV": 0.0, "states_at_fermi_level_with_spin_orbit_per_eV_per_atom": 0.52, "dimensions_of_bonding": 3, "is_polar": false, "nearest_neighbours_Å": {"Rh–Sn": 2.86, "Y–Rh": 2.86}, "neighbours": {"Y": "8 Rh at 2.86 Å and 6 Sn at 3.31 Å", "Rh": "4 Sn at 2.86 Å, 4 Y at 2.86 Å and 6 Rh at 3.31 Å", "Sn": "8 Rh at 2.86 Å and 6 Y at 3.31 Å"}, "lowest_mixture_of_other_formulas": [{"formula": "Y4Rh7Sn6", "space_group": "Im-3m", "share_of_atoms": 0.607, "formation_energy_eV_per_atom": -0.865, "structure_is_by_analogy": true}, {"formula": "YRh2", "space_group": "Fd-3m", "share_of_atoms": 0.268, "formation_energy_eV_per_atom": -0.774, "structure_is_from": "the Materials Project"}, {"formula": "YRh4Sn2", "space_group": "Pnma", "share_of_atoms": 0.125, "formation_energy_eV_per_atom": -0.653, "structure_is_by_analogy": true}], "energy_above_that_mixture_meV_per_atom": 4}, "notes_on_the_results": {"notes": ["Another structure of this formula, one from OQMD in space group I4/mmm, lies 1 meV per atom above the crystal, which counts as a tie, and has nearly the same volume.", "DFT often gives a metal weak moments that the real one lacks, so this one's may not be real."]}, "run_times": {"relaxation_and_ground_state": ["The learned potential PET-MAD, first guess at the structure, which DFT may not use (4 atoms): 14 s on 4 vCPUs (AMD EPYC).", "r²SCAN single point, 8 runs: from 4 s (4 atoms, 9×9×9 k-mesh, light settings) to 21 s (8 atoms, 432 k-points, spin-polarised, light settings) on 4 vCPUs (AMD EPYC), summing to 93 s.", "r²SCAN relaxation, 2 runs (4 atoms): 8 s (8×8×8 k-mesh, spin-polarised, 4 steps) and 14 s (14×14×14 k-mesh, 5 steps) on 4 vCPUs (AMD EPYC).", "r²SCAN relaxation (4 atoms, 14×14×14 k-mesh, spin-polarised, 4 steps): 12 s on 16 vCPUs (AMD EPYC).", "r²SCAN single point (4 atoms, 9×9×9 k-mesh, spin-polarised, light settings): 17 s on 4 vCPUs (AMD EPYC).", "r²SCAN single point with band energies (4 atoms, 14×14×14 k-mesh, bands at 108 k-points, spin-polarised): 15 s on 4 vCPUs (AMD EPYC).", "r²SCAN single point with density of states (4 atoms, 12×12×12 k-mesh, spin-polarised): 12 s on 4 vCPUs (AMD EPYC).", "r²SCAN+SOC single point with density of states (4 atoms, 12×12×12 k-mesh): 18 s on 16 vCPUs (AMD EPYC).", "Together these used 20 vCPU-minutes."]}}